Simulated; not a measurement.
{"formula": "YbBr2", "space_group": "Pbca", "property": "dielectric response", "method": {"name": "r²SCAN perturbation theory for the field, and r²SCAN+rVV10 finite displacements for the vibrations, at 0 K", "program": "dft", "known_error": "In our tests against measurements, in r²SCAN, electronic permittivities under 5, in transition metals' compounds, were typically 10% off (4 crystals), and static ones under 20 were 4% off (85, mostly measured at room temperature)."}, "notes": ["In our tests on crystals that have gaps under 1.5 eV and no Pb or Bi, the electronic permittivity was up to 40% off.", "The indices and the reflectance, at normal incidence, hold well below the gap and above the vibrations, and the polarisability is by Clausius and Mossotti's relation. A single permittivity is a mean over directions, and the single index and the reflectance follow from the mean electronic permittivity. The principal indices are listed lowest first, and the birefringence is their spread.", "Tensors have x along a and y in the plane of a and b, and a Born tensor is that of the atom at its site's listed position, with a row for each direction of the field. An element's sites are numbered in the structure's order.", "The listed frequencies are harmonic, at Γ and transverse, with each degenerate set given once. Stability away from Γ wasn't calculated.", "The values leave out spin–orbit coupling.", "The remaining notes are on the crystal's structure and ground state.", "A real form can lie above another if it is made at high pressure or temperature. DFT can also misrank two forms, as r²SCAN puts rutile above anatase, and hcp Co above bcc.", "r²SCAN binds trivalent Yb too weakly, by about 0.6 eV for each Yb atom beyond its usual error, and divalent YbCl₂ by 0.4, in our tests against measurement.", "r²SCAN puts ytterbium's filled 4f states too high, so the real gap may be much wider than r²SCAN's.", "With spin–orbit coupling a gap in r²SCAN+rVV10 is usually too narrow, so it needn't be nearer the real one than the gap without."], "caution": "Some of these results are doubtful; see the notes after them.", "structure": {"cell": {"a": 6.985, "b": 13.496, "c": 7.279}, "sites": [["Yb", "8c", 0.223, 0.1097, 0.0517], ["Br", "8c", 0.0068, 0.0346, 0.7316], ["Br", "8c", 0.1615, 0.7039, 0.3918]], "relaxed_in": "r²SCAN+rVV10", "starting_structure": "a calculated one from the Materials Project"}, "values": {"static_permittivity": 8.31, "electronic_permittivity": 4.19, "ionic_permittivity": 4.12, "refractive_index": 2.05, "principal_refractive_indices": [2.038, 2.039, 2.062], "birefringence": 0.024, "reflectance_below_the_gap": 0.118, "electronic_polarisability_Å3_per_formula_unit": 10.5, "static_permittivity_tensor": [[8.81, 0, 0], [0, 8.14, 0], [0, 0, 7.98]], "electronic_permittivity_tensor": [[4.15, 0, 0], [0, 4.16, 0], [0, 0, 4.25]], "born_charges_e": [{"site": "Yb", "mean": 2.45, "tensor": [[2.41, 0.03, 0], [-0.01, 2.42, 0.11], [-0.03, -0.02, 2.5]]}, {"site": "Br1", "mean": -1.21, "tensor": [[-1.23, 0.05, -0.16], [0.04, -1.04, 0.03], [-0.13, 0.01, -1.35]]}, {"site": "Br2", "mean": -1.24, "tensor": [[-1.18, -0.23, 0.13], [-0.27, -1.38, -0.35], [0.14, -0.36, -1.16]]}], "infrared_active_frequencies_cm-1": [30, 52, 52, 65, 68, 70, 72, 77, 81, 86, 94, 97, 103, 103, 108, 109, 114, 120, 126, 132, 142, 148, 154, 161], "permittivity_that_each_adds": [0.02, 0.36, 0.0, 0.23, 0.42, 0.08, 0.02, 0.0, 0.01, 0.29, 0.29, 0.07, 0.09, 0.0, 0.29, 0.81, 0.32, 0.34, 0.11, 0.0, 0.21, 0.01, 0.15, 0.0], "other_optical_frequencies_cm-1": [36, 39, 41, 48, 50, 51, 51, 53, 55, 56, 57, 62, 68, 71, 71, 73, 77, 81, 85, 85, 86, 90, 91, 97, 100, 102, 106, 107, 112, 113, 117, 121, 122, 138, 140, 142, 142, 144, 150, 150, 152, 162, 163, 164, 167], "highest_polar_longitudinal_frequency_cm-1": 169}, "ground_state": {"method": "r²SCAN+rVV10", "program": "dft", "energy_above_hull_meV_per_atom": 11, "magnetic_order": "none"}, "notes_on_the_results": {"notes": ["The least direct gap is only 1.10 eV in r²SCAN+rVV10, whose gaps are usually too narrow, so the electronic permittivity and the figures that grow with it may be too large. In our tests r²SCAN's ε∞ was 7% above measurement in GaAs, but 29% in Cu₂O, whose band edge has d states.", "Of the 4.12 that the ions add to the mean permittivity, 0.81 comes from the vibration at 109 cm⁻¹ (kinetic energy 60% Br and 40% Yb), 0.42 from that at 68 cm⁻¹ (86% Br and 14% Yb) and 0.36 from that at 52 cm⁻¹ (91% Br). The polar vibrations' mean frequency, weighted by what each adds and taken over inverse squares, is 86 cm⁻¹. That leaves out those under 52 cm⁻¹, which together add only 0.02.", "The lowest optical vibration's kinetic energy is 60% Yb and 40% Br, and the highest one's 79% Br and 21% Yb.", "The structure's symmetry forbids piezoelectricity.", "The remaining notes are on the crystal's structure and ground state.", "The crystal lies 11 meV per atom above another structure of this formula, one built by analogy with a form of YbI₂, in space group P-3m1.", "The ground state's band edges weren't searched for again with spin–orbit coupling, so its gap with that may be too wide."]}, "run_times": {"this_property": ["r²SCAN+rVV10 finite-difference Γ-point phonons with their ground state (24 atoms, 36 k-points): 18 min on 16 vCPUs (AMD EPYC).", "r²SCAN DFPT permittivity and Born charges with their ground state (24 atoms, 36 k-points, 144-point k-mesh for the field's response in a reduced basis): 7.0 min on 16 vCPUs (AMD EPYC).", "Together these used 6.5 vCPU-hours."]}}